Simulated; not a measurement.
{"formula": "BN", "crystal": "cubic BN", "space_group": "F-43m", "property": "how much a point defect lowers the lattice thermal conductivity", "of": {"defect": "Si between the atoms", "charge": 0, "unpaired_electrons": 0, "masses_amu": {"Si": 28.1}, "1e20_per_cm3_as_percent_of_the_atoms": 0.059}, "series": ["Defects between the atoms in cubic BN, at a charge of 0, as scatterers of heat", "Si between the atoms in cubic BN, at each charge, as a scatterer of heat", "Si between the atoms in different crystals, at a charge of 0, as a scatterer of heat"], "method": {"programs": "VASP 6.6.1 for the forces, phono3py 4.13 for three-phonon scattering and the Boltzmann equation, FourPhonon 1.3 for four-phonon scattering, and our own scripts for the sum over the three lowest branches, isotope scattering (by Tamura's formula), relaxations, force constants and T-matrix", "steps": ["The defect's spin and starting structure were taken from a separate search of ours in VASP, among several structures. ", "It was relaxed in r²SCAN in supercells of 64 and 216 sites, and from r²SCAN's structure in HSE06 and in PBEsol in 64, each at that method's own lattice constants. Since one k-point can distort a defect in the small supercell, r²SCAN relaxed it there with 4 symmetric ones, and the force that one alone then leaves was taken out of the other two methods' relaxations. Its distances and stretching constants are given for the large supercell in r²SCAN, and for the small one in the other two.", "In each of those, force constants were calculated for the guest and its first neighbours, and for any far-moved or spin-bearing atoms and their neighbours, by moves of ±0.02 Å, with symmetry used for equivalent atoms. In r²SCAN's small supercell that was done for the nearest 21 atoms, out to about the second neighbours, and every method takes the outer ones' part from there. HSE06 and PBEsol take the change from the small supercell to the large one from r²SCAN. Further out, to about 7 Å, the change in the force constants comes from the defect's strain and the pure crystal's third-order constants.", "Each phonon's rate of scattering is the T-matrix's, which holds to all orders for one defect in an endless crystal (after Mingo and others, 2010). It's averaged over the defect's orientations, multiplied by the concentration, and added to the phonon's other rates. A rate that is given for a frequency is a weighted mean over the phonons within about 12% of it, each scaled to it as the fourth power (or within about 20% and as the square, for the pure crystal's). So near a sharp resonance it can be far from the rate at that very frequency. Mass and bonds interfere, so their separate parts don't add up to the whole. A resonance here is a frequency at which one scattering channel's phase shift rises through an odd multiple of π/2, where that channel scatters as strongly as it can. It may be sharp or very broad, and is counted only if the shift goes on by at least 0.1π before it falls back. The shifts are found with the crystal's spectrum smoothed over about 0.2% of its highest frequency, so a resonance that needs a sharper feature of that spectrum, such as a flat band's edge, isn't counted. In 200 tests on coarser grids of frequencies and wavevectors, 96% gave the same result within 3%. In the others the lowest resonance moved by up to 60%, or was found on only one grid.", "The pure crystal was relaxed in each method, at 0 K and with no thermal expansion. HSE06's was relaxed in r²SCAN with the hybrid's change in the forces and stress added, as found in a supercell of 64 atoms.", "Its harmonic force constants come from moving each atom by ±0.02 Å, in r²SCAN in a supercell of 216 atoms. HSE06's and PBEsol's are those, plus the method's own difference from r²SCAN in 64 atoms. Each supercell has one k-point, away from Γ, and a cutoff of 420 eV. The dipoles' long-range part has VASP's Born charges in PBEsol, and the electronic permittivity in r²SCAN from our DFT code. It's multiplied by 0.97 in HSE06 and 0.83 in PBEsol, as fitted to their distant force constants.", "Its third- and fourth-order constants were fitted to the forces in small, randomly shaken supercells, in r²SCAN and in PBEsol. HSE06 has no fit of its own. It takes r²SCAN's, with the third order multiplied by 1.06, the ratio of the two methods' cubic forces in one shaken supercell.", "The conductivity is the lattice's alone, with three-phonon, four-phonon and natural isotope scattering, and is a mean over directions unless one is named. Relaxation times were summed over a mesh of 29,791 wavevectors, except in the three lowest branches, which our own script summed over 6,000 distinct ones that crowd towards Γ. There the three- and four-phonon rates are interpolated, with the three-phonon ones near Γ calculated on meshes two and four times as fine. For longer waves than were calculated, both are taken to fall as the square of the frequency. What the full solution of the Boltzmann equation adds to the relaxation times' result was taken from a mesh of 9,261 wavevectors, and the tunnelling between branches was added."], "known_error": "This method missed our pass mark against measurements at 300 K. For 11 impurities that give few free carriers, r²SCAN's added thermal resistivity is typically off by a factor of 1.6, either way, where the mark was 1.5. The worst three are off by 2.5 to 3, and the conductivity itself typically by 22%. Of 21 pairs of their samples that differ clearly, 15 are in the right order. A twelfth impurity gave no result. No interstitial is in that check. The change in the force constants is cut off beyond the nearest atoms, in every method alike. Against r²SCAN's own forces for a frozen sound wave, on ten dopants, that put the bonds' part of the scattering off by about 10% in the middle of the acoustic band, and by a typical factor of 1.5 (2.7 at worst) at the lowest frequencies tested, either way. Against published calculations of 12 defects, r²SCAN's added resistivity is within 40% for nine. For three shallow dopants it's about two to four times smaller than theirs, which we haven't explained."}, "structure": {"host": {"sites_in_r²SCAN": [["B", "4a", 0.0, 0.0, 0.0], ["N", "4c", 0.25, 0.25, 0.25]], "starting_structure": "a measured one from the Crystallography Open Database"}, "the_guest's_place_in_r²SCAN_as_fractions_of_the_cell": [0.437, 0.475, 0.937], "nearby_atoms_in_r²SCAN_in_Å_from_the_guest_with_x_along_a_and_y_in_the_plane_of_a_and_b": [["Si", 0.0, 0.0, 0.0], ["N", -0.75, -0.91, 1.26], ["N", 1.26, -0.91, -0.75], ["N", -0.7, 1.48, -0.7], ["N", 1.12, 1.01, 1.12], ["B", -1.31, -0.6, -1.31], ["B", -1.6, 0.8, -1.6], ["B", -1.62, -1.82, 0.29], ["B", 0.29, -1.82, -1.62], ["B", 2.08, 0.08, -1.6], ["B", -1.6, 0.08, 2.07], ["B", 0.28, 2.09, -1.62], ["B", -1.62, 2.09, 0.28], ["B", 0.22, -1.75, 2.08], ["B", 2.08, -1.75, 0.22]]}, "notes": {"on all the methods": ["These values are for this defect alone, spread at random, with no clusters or precipitates. The higher concentrations may be far more than the crystal can dissolve.", "Spin–orbit coupling is left out.", "In r²SCAN, the added resistivity at 1e20 per cm³ changes by 1.9% without the finest mesh of wavevectors, by relaxation times, and by 7.1% if the second neighbours' own force constants come from the strain alone.", "In the small supercell, one k-point leaves a force of up to 0.29 eV/Å in r²SCAN on the structure that was relaxed with several. So the defect feels its periodic images strongly there, and the other methods' differences from r²SCAN are less sure.", "The pure crystal's own force constants and scattering rates were calculated once beforehand, in 86 core-hours, which the runs below leave out."], "on r²SCAN": ["Left free, it lost some of the symmetry of r²SCAN's structure in the small supercell, but gained under 1 meV by that. The single k-point lacks that symmetry too and is the likely cause, so it was relaxed again with the symmetry held, and that is the structure used."], "on PBEsol": ["Left free, it lost some of the symmetry of r²SCAN's structure in the small supercell, but gained under 1 meV by that. The single k-point lacks that symmetry too and is the likely cause, so it was relaxed again with the symmetry held, and that is the structure used."]}, "run_times": ["r²SCAN relaxation in VASP (65 atoms): 215 s on 32 vCPUs (AMD EPYC).", "r²SCAN relaxation in VASP, 3 runs (65 to 217 atoms): 65 to 1,181 s each on 16 vCPUs (AMD EPYC, Intel Xeon).", "r²SCAN force constants in VASP, 6 runs (65 to 217 atoms): 1,323 to 2,695 s each on 16 vCPUs (AMD EPYC, Intel Xeon).", "the change in the force constants, and the supercell's stability, 8 runs: 1 to 2 s each on 4 vCPUs (AMD EPYC, Intel Xeon).", "the T-matrix, and the Boltzmann equation in phono3py, 3 runs: 390 to 499 s each on 16 vCPUs (AMD EPYC).", "the scattering's phase shifts, for any resonances, 3 runs: 77 to 80 s each on 16 vCPUs (AMD EPYC, Intel Xeon).", "HSE06 relaxation in VASP (65 atoms): 136 s on 16 vCPUs (AMD EPYC).", "HSE06 force constants in VASP (65 atoms): 2,015 s on 16 vCPUs (Intel Xeon).", "PBEsol relaxation in VASP, 2 runs (65 atoms): 32 to 41 s each on 16 vCPUs (AMD EPYC, Intel Xeon).", "PBEsol force constants in VASP (65 atoms): 261 s on 16 vCPUs (AMD EPYC)."]}